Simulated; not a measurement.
{"formula": "Na2HF", "space_group": "R-3m", "property": "band gap", "method": {"name": "HSE06, without phonons or spin–orbit coupling, but for the values that name the coupling", "program": "dft"}, "notes": ["HSE06's band edges were sought on its k-mesh, at points where the ground state's bands lie at or near their edges, and where its own levels pointed to a narrower gap. So a place that symmetry doesn't fix is usually taken from those bands, and is only rough.", "Coordinates of k are in the reciprocal axes of the conventional cell."], "structure": {"cell": {"a": 3.309, "c": 16.222}, "sites": [["Na", "6c", 0, 0, 0.2479], ["H", "3a", 0, 0, 0], ["F", "3b", 0, 0, 0.5]], "relaxed_in": "r²SCAN", "starting_structure": "a calculated one from the Alexandria database"}, "values": {"band_gap_eV": 4.78, "gap_type": "indirect", "valence_top_at": "near k = (0.33, 0.33, 0)", "conduction_bottom_at": "zone-boundary point k = (0, 0, 1.5)", "least_direct_gap_eV": 6.23, "least_direct_gap_at": "zone-boundary point k = (0.5, 0, 0.5)", "band_gap_with_spin_orbit_eV": 4.78}, "ground_state": {"method": "r²SCAN", "program": "dft", "energy_above_hull_meV_per_atom": 6, "band_gap_eV": 4.13, "magnetic_order": "none"}, "notes_on_the_results": {"notes": ["Spin–orbit coupling doesn't change the gap in r²SCAN on this structure, and so is taken not to change HSE06's."], "on_the_method": {"known_error": "In our tests on ten ionic halides to which it gave 4 to 6 eV, HSE06 was 1.1 to 2.6 eV narrower than the measured band gap."}}, "run_times": {"this_property": ["HSE06 single point with band energies (4 atoms, 108 k-points, bands at 2 k-points): 3 s on 16 vCPUs (AMD EPYC).", "r²SCAN+SOC single point with band energies (4 atoms, 196 k-points, with a search for the band edges over many further k-points): 6 s on 4 vCPUs (Intel Xeon).", "Together these used 72 vCPU-seconds.", "Of these, the runs added for a study of the band edges with spin–orbit coupling (methods run: r²SCAN+SOC) used 24 vCPU-seconds.", "A calculation may also rest on runs that weren't added for it."]}}